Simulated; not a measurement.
{"step": "Mo(PF3)6* → Mo(PF3)5* + PF3*", "covered_by": "I*, 6 in the cell, or 3.4 a nm²", "face": "Mo(110)", "about": "Part of a network of reactions for the thermal atomic layer deposition of Mo on itself. The slab was cut from the crystal at rev-vdW-DF2's lattice (a = 3.149 Å), and is 6.7 Å thick, with its lowest 50% of atoms held. In rev-vdW-DF2's tests of this slab with Cl, CO and an adatom, a finer k-mesh than the energies' moved an energy of adsorption by up to 0.03 eV (1.5%), a wider cell (where the site was the same) by 0.02 eV (0.8%), and more held layers by 0.02 eV (0.9%), where the percentages are of those energies' mean size. ", "method": "Plane-wave PAW DFT in our DFT code. rev-vdW-DF2 made the structures and vibrations, from starts that learned potentials proposed, and r²SCAN+rVV10, optB88-vdW and RPBE are single points on those structures. optB88-vdW is close kin to rev-vdW-DF2, so their agreement shows little. RPBE has no dispersion, so it binds large fragments too weakly, to the slab and to each other. A star marks what is adsorbed. Energies are electronic, with no zero-point energy unless they say so. PET-MAD ran with D3 dispersion. The slab is Mo100, with its lowest 50 atoms held, in a cell of 1.75 nm² by 27.5 Å, with a dipole correction. Its k-mesh is 2×2 shifted for structures and 3×3 for energies, which are extrapolated from a Gaussian smearing of 0.2 eV. Each energy had a search for lower electronic states. rev-vdW-DF2's also tested for a magnet, and the other methods have spin only where it found one. In a bond or a structure the slab's atoms are marked (s) and the layer's (l), and z is from the slab's highest atom under the layer alone. Atoms count as bonded within 1.22 times the sum of their covalent radii plus 0.1 Å, and hollows of different stacking aren't told apart. Wavenumbers are with the slab held still, so by the reduced mass the stretch of a bond to one of its atoms is too low, by up to about half where that atom is much the lighter. The layer is held still too, so the stretch of a heavy atom's bond to one of its light atoms can be several times too low. The layer's copies are spectators, and whatever the equation names is added to them. Every structure has that same count, which stay whole on the slab but are arranged anew, and its energy is taken against the layer alone, as its own search arranged it, which needn't be the lowest way. What is added can squeeze the spectators into the rest of a small cell, which can cost more than on a wide face at this coverage. Only a metal atom that is added, bare or in a complex, may bond to spectators, and not if one of its ligands is their like. Any other bond to one counts as another species, and so as another step. Whether such a layer would form, or last at a process's temperature, isn't tested here. Each reactant and product is at its lowest found, in a cell of its own with the whole layer. But Mo(PF3)6* was sought by landing the free molecule, so a lower form may lie behind a barrier. A path may pass through such a form, and the values still count from the given one.", "the_layer_alone_in_rev-vdW-DF2": {"copies_by_their_bonds": {"I to 3 Mo": 6}}, "search": "The learned potential PET-MAD began 36 scans and 80 guesses with the bonds half made, tried tops in 128 further arrangements of the spectators, and refined the lowest. DFT tried 2 of its lowest paths, and a lower one may exist. Moves between sites, of the spectators too, are taken to be faster than the step.", "known_errors": ["Against 15 barriers of small molecules on Ru, Rh, Ir and NiAl, derived from measurements (three are those of functionals that match molecular beams, one of them RPBE), the mean absolute error was 0.41 eV (46% of the mean size) in rev-vdW-DF2, 0.50 (55%) in r²SCAN+rVV10, 0.35 (39%) in optB88-vdW and 0.16 (18%) in RPBE. On average rev-vdW-DF2 put the 7 from the gas 0.56 eV (77%) too low, the 5 splittings on the surface 0.29 eV (31%) too low and the 3 recombinations 0.28 eV (22%) too high. In rev-vdW-DF2, 29 differences between them of over 0.2 eV (0.87 on average) were 58% off, and 86% had the right sign. So rev-vdW-DF2 missed our pass mark (0.2 eV and 25%, with differences under 50% off and 85% right in sign). RPBE met it. Trends between faces are barely tested. No measured case had a halogen, a precursor or a large ligand, or was on Mo or a silicide.", "In all 26 whole reactions that were checked against tabulated enthalpies (of metal halides, carbonyls and RuO₄), all four methods put the way from the gaseous precursor to the film too far uphill, by a mean 1.6 to 1.9 eV a molecule (47% to 57% of the mean size). Their spread doesn't show this error, and how it's shared among the steps is unknown.", "That check is of clean faces. Among spectators only two values were checked, water's binding among O on Ru and CO's barrier to burning among O on Rh (with 0.44 of a layer, against the measured 0.5), and the mean absolute error was 0.18 eV (20% of the mean size) in rev-vdW-DF2, 0.33 (37%) in r²SCAN+rVV10, 0.18 (21%) in optB88-vdW and 0.27 (30%) in RPBE. These are too few for a pass.", "A lower arrangement may exist. A fragment that is no step's reactant has seldom had such a start.", "It found one for 1 of the 2 that had none.", "In 14 random cases with no spin in the narrower cells, VASP's r²SCAN+rVV10 gave the saddles' heights over their two ends within 0.008 eV of this program's on average (1.0% of their mean size), and 0.04 eV at worst."], "outcome": "On the lowest proposed path DFT couldn't converge this step's saddle, so the barrier is only an estimate, which may be too high or too low. The top is no stationary point: DFT relaxed it with its reacting coordinates held where PET-MAD's path was highest, and with springs on any other bond within the adsorbate that was about to part. Its distances from the slab were held too, as a first relaxation slid away from that point or was otherwise unsound. ", "reaction_energy_eV": {"covered": {"rev-vdW-DF2": -1.91, "r²SCAN+rVV10": -2.4, "optB88-vdW": -1.68, "RPBE": 0.71, "range": "3.11 eV, 186% of their mean size (0.72 eV without RPBE)", "signs": "differ, but only by RPBE's"}}, "in_rev-vdW-DF2": {"apart": {"Mo(PF3)6*": "P to 2 Mo", "Mo(PF3)5*": "Mo to 3 Mo; F to 1 Mo (×6); P to 2 Mo (×2)", "PF3*": "P to 1 Mo"}, "at_the_top": {"bonds_to_the_slab_Å": "none, and the nearest contact is 3.10 Å", "own_bonds_Å": {"Mo1–P3": 2.35, "F2–P3": 1.58, "P3–F4": 1.59, "P3–F5": 1.58, "Mo1–P7": 2.33, "F6–P7": 1.59, "P7–F8": 1.6, "P7–F9": 1.58, "Mo1–P11": 2.33, "F10–P11": 1.6, "P11–F12": 1.59, "P11–F13": 1.58, "Mo1–P15": 2.37, "F14–P15": 1.58, "P15–F16": 1.59, "P15–F17": 1.57, "F18–P19": 1.6, "P19–F20": 1.6, "P19–F21": 1.59, "Mo1–P23": 2.24, "F22–P23": 1.59, "P23–F24": 1.58, "P23–F25": 1.58}, "bader_charge_e": -0.51, "bader_charges_e": {"Mo1": 0.59, "F2": -0.79, "P3": 2.21, "F4": -0.8, "F5": -0.8, "F6": -0.81, "P7": 2.17, "F8": -0.84, "F9": -0.79, "F10": -0.84, "P11": 2.18, "F12": -0.79, "F13": -0.8, "F14": -0.8, "P15": 2.21, "F16": -0.81, "F17": -0.79, "F18": -0.81, "P19": 2.38, "F20": -0.8, "F21": -0.79, "F22": -0.8, "P23": 2.2, "F24": -0.8, "F25": -0.79}, "work_function_eV": {"the_layer_alone": 4.24, "with_it": 4.9}, "to_the_nearest_spectators_Å": ["F21–I(l) 3.37", "F13–I(l) 3.37", "F16–I(l) 3.49"], "structure_Å": "Mo1 0.00 0.00 5.40; F2 2.58 1.69 6.92; P3 2.14 0.29 6.34; F4 3.43 0.07 5.43; F5 2.59 -0.61 7.55; F6 -1.09 2.96 4.07; P7 0.19 2.12 4.46; F8 0.95 2.23 3.05; F9 0.98 3.31 5.15; F10 -2.09 -0.98 2.93; P11 -2.07 -0.38 4.41; F12 -3.10 -1.43 5.01; F13 -3.12 0.78 4.17; F14 1.10 -3.14 6.45; P15 -0.16 -2.28 6.00; F16 -0.67 -3.30 4.88; F17 -1.16 -2.76 7.12; F18 3.70 -2.30 3.87; P19 4.16 -2.93 5.27; F20 4.71 -4.32 4.69; F21 5.57 -2.20 5.38; F22 -2.28 1.85 6.97; P23 -1.05 0.86 7.18; F24 -0.26 1.79 8.20; F25 -1.76 -0.07 8.24; I(l) 6.92 -2.43 2.30; I(l) -4.13 3.39 2.29; I(l) 1.39 -4.41 2.29"}}, "notes": ["Mo(PF3)6* is bound differently on the clean face (no bond to the slab), so the two faces' values are of unlike states.", "Some of the clean face's values are from a cell of another width.", "The clean face's top is no saddle.", "In RPBE the reactant lies above the free molecule at this structure, so barriers and rates from that state mean little there."], "doubts": ["Some of these results are doubtful; see the notes after them."], "notes_on_the_results": {"doubts": ["Mo(PF3)6* has a ligand that touches its Mo only by another atom than the usual P, which is 3.80 Å away.", "In rev-vdW-DF2 2 of 4 starts of Mo(PF3)5* didn't stay as they were. The lowest of those became Mo(PF2)2(PF3)3* + 2 F*, 1.66 eV below the given state, which may be short-lived."]}, "run_times": ["a search for a fragment's layers with the learned potential PET-MAD (118 atoms): 1,167 s on 16 vCPUs (AMD EPYC).", "anneals by molecular dynamics, and relaxations with a learned potential, and not DFT (106 atoms): 133 s on one shared H100.", "relaxations with a learned potential, and not DFT (106 atoms): 1 s on one shared H100.", "rev-vdW-DF2 relaxation of a slab in our DFT code, 4 runs (106 atoms): 125 to 196 s each on 16 vCPUs (AMD EPYC, Intel Xeon).", "rev-vdW-DF2 single point on a slab in our DFT code, with a search for lower electronic states, 2 runs (106 atoms): 207 to 361 s each on 16 vCPUs (AMD EPYC, Intel Xeon).", "a search for a fragment's poses with the learned potential PET-MAD (125 atoms): 867 s on 16 vCPUs (AMD EPYC).", "a search for a step's saddles with the learned potential PET-MAD, 2 runs (125 to 131 atoms): 6,202 to 6,509 s each on 16 vCPUs (AMD EPYC, Intel Xeon).", "a search for a fragment's poses among spectators with the learned potential PET-MAD (131 atoms): 651 s on 16 vCPUs (Intel Xeon).", "rev-vdW-DF2 search for a saddle and its ends in our DFT code, with the learned potential PET-MAD choosing the steps, 2 runs (131 atoms): 14,452 to 14,596 s each on 16 vCPUs (AMD EPYC, Intel Xeon).", "a run of our DFT code that needed more memory, 2 runs (106 to 131 atoms): 295 to 1,127 s each on 16 vCPUs (AMD EPYC, Intel Xeon).", "rev-vdW-DF2 single point on a slab in our DFT code, with a search for lower electronic states, 2 runs (106 to 131 atoms): 640 to 804 s each on 32 vCPUs (Intel Xeon).", "r²SCAN+rVV10 single point on a slab in our DFT code, with a search for lower electronic states, 2 runs (106 to 131 atoms): 461 to 1,035 s each on 16 vCPUs (Intel Xeon).", "optB88-vdW single point on a slab in our DFT code, with a search for lower electronic states, 2 runs (106 to 131 atoms): 167 to 312 s each on 16 vCPUs (Intel Xeon).", "RPBE single point on a slab in our DFT code, with a search for lower electronic states, 2 runs (106 to 131 atoms): 121 to 242 s each on 16 vCPUs (Intel Xeon).", "rev-vdW-DF2 relaxation of a held top in our DFT code, with the learned potential PET-MAD choosing the steps, 2 runs (131 atoms): 210 to 249 s each on 16 vCPUs (AMD EPYC, Intel Xeon).", "rev-vdW-DF2 force constants of an adsorbate by finite differences in our DFT code, 5 runs (131 atoms): 1,234 to 1,907 s each on 16 vCPUs (AMD EPYC, Intel Xeon)."]}